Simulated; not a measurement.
{"material": "amorphous Al₇₇Ti₁₄Hf₉ oxide", "nominal_atomic_percent": {"Al": 29.45, "Hf": 3.44, "O": 61.76, "Ti": 5.35}, "how_its_cells_were_made": "The learned potential PET-MAD-S 1.6 cooled 6 melts of about 102 atoms (starting temperature 3100 to 3700 K) at 69 to 82 K/ps, with its pressure corrected to DFT's, to 45% of their starting temperature, and then to 300 K in a few ps. VASP, in r²SCAN+rVV10 without spin, then relaxed each glass's atoms and volume at 0 K. Springs kept the hot anions from pairing. So fast a quench leaves more disorder than a real glass has, and the composition may really crystallise or unmix.", "cell": "Number 2 of 6. One cell's values scatter about the glass's.", "atoms_in_the_cell": {"Al": 30, "Hf": 3, "O": 63, "Ti": 6}, "structure": {"method": "A learned potential's quench, last relaxed in r²SCAN+rVV10 by our DFT code.", "cubic_cell_side_angstrom": 10.243, "positions_angstrom": {"Al": [[6.94, 6.32, 4.23], [6.6, 5.17, 6.68], [0.47, 8.17, 8.67], [6.92, 2.18, 6.75], [1.72, 3.47, 9.45], [5.29, 3.49, 4.05], [2.82, 10.11, 2.99], [1.04, 0.95, 5.36], [6.39, 8.12, 6.71], [4.28, 1.84, 8.53], [6.99, 1.59, 3.12], [7.51, 3.99, 9.53], [2.8, 7.02, 10.24], [3.1, 5.05, 2.65], [5.23, 9.29, 4.35], [2.52, 3.65, 6.25], [8.96, 10.22, 7.33], [7.84, 9.53, 2.05], [1.09, 2.49, 2.59], [6.82, 1.39, 9.95], [4.04, 1.6, 5.47], [10.03, 5.44, 3.08], [5.3, 6.3, 8.79], [6.32, 4.94, 1.43], [8.46, 9.93, 4.74], [0.01, 8.39, 2.19], [3.87, 10.04, 0.08], [7.48, 8.5, 9.63], [2.15, 6.06, 7.64], [4.32, 6.37, 5.45]], "Hf": [[4.28, 2.56, 1.32], [9.71, 5.9, 10.14], [9.63, 0.96, 10.11]], "O": [[6.0, 7.72, 4.86], [4.01, 8.33, 0.15], [6.09, 3.37, 0.45], [0.02, 9.86, 8.48], [1.5, 5.6, 3.36], [8.47, 1.57, 4.32], [1.02, 4.74, 0.17], [1.48, 1.08, 3.65], [3.56, 0.17, 8.61], [3.33, 2.83, 9.7], [8.58, 5.59, 4.12], [9.93, 4.52, 5.9], [3.45, 6.06, 8.89], [5.3, 1.96, 2.91], [8.03, 5.03, 0.66], [7.7, 6.57, 6.31], [3.24, 7.95, 5.46], [0.55, 2.26, 8.82], [5.8, 2.03, 5.4], [6.28, 7.89, 8.52], [6.39, 6.36, 2.59], [1.63, 4.25, 7.83], [3.07, 0.61, 1.42], [0.46, 1.81, 1.17], [10.04, 3.63, 3.21], [3.97, 0.31, 4.26], [6.06, 1.95, 8.26], [1.13, 7.51, 10.18], [9.46, 9.45, 1.03], [1.64, 8.64, 2.94], [8.26, 2.4, 9.73], [3.72, 6.25, 3.83], [8.65, 1.73, 7.15], [3.34, 6.35, 1.47], [4.43, 8.73, 2.78], [6.77, 8.54, 1.04], [0.41, 7.2, 5.05], [3.56, 3.21, 4.72], [5.23, 6.51, 6.95], [5.75, 5.08, 5.02], [5.17, 0.97, 0.13], [6.82, 10.04, 3.72], [2.49, 0.36, 6.16], [7.58, 3.74, 6.19], [9.07, 4.51, 8.54], [2.87, 5.45, 6.13], [3.67, 2.48, 7.03], [8.96, 8.89, 3.37], [5.6, 6.14, 0.28], [7.15, 3.49, 3.39], [9.8, 6.69, 1.87], [2.19, 8.05, 7.85], [7.58, 0.99, 1.52], [8.95, 7.61, 9.25], [4.82, 4.33, 2.43], [9.95, 10.15, 5.75], [7.75, 9.34, 6.35], [1.01, 2.57, 6.0], [5.08, 9.43, 6.38], [6.38, 4.84, 8.39], [2.54, 3.39, 2.13], [0.35, 6.55, 7.71], [7.77, 10.21, 9.17]], "Ti": [[9.57, 6.24, 6.14], [8.63, 3.45, 4.5], [3.3, 9.29, 7.03], [5.07, 7.44, 1.65], [2.07, 7.24, 4.2], [9.94, 3.23, 7.48]]}}, "density": {"method": "The volume that VASP's r²SCAN+rVV10 gave after the learned potential's quench.", "known_error": "It was 4% from the measured density (root mean square) in 45 oxide glasses and dense films.", "g_per_cm3": 4.08}, "thermal_conductivity": {"method": "Calculated by the harmonic theory of Allen and Feldman, in r²SCAN+rVV10 without spin, by our plane-wave PAW DFT code. That relaxed the cell's atoms again at its volume, to 0.003 eV/Å, and found its force constants by perturbation theory, at 500 eV and Γ. They were interpolated to 4×4×4 wavevectors, with the long-ranged forces of the Born charges. A mode's diffusivity sums its couplings to the others by the heat flux, and we gave that sum's delta function a Gaussian's standard deviation of 1.4 meV, which is four spacings of the lower half of the modes. The modes have Bose–Einstein statistics, and the structure is frozen at every temperature. Anharmonicity, the long free paths of sound waves, any electrons' heat and a film's interfaces are left out.", "known_error": "It usually reads low, and it failed its check on films. For about 55 bulk oxide glasses at room temperature, it gave a median 0.8 of the measured value, and 0.65 to 1.1 for eight in ten. About a quarter of those were measured as diffusivities, which we multiplied by our own heat capacities. For 19 oxide and nitride films the median was 0.8 too, but that range was 0.5 to 1.6, and it predicted the changes between one laboratory's films no better than assuming none. In–Zn and In–Ga–Zn oxides read 0.45 to 0.75, and no oxide of Hf or Zr could be checked. Other temperatures are nearly unchecked, and the cold values can be much lower still, as Si₃N₄'s was at 100 K.", "at_300_k_w_per_m_k": 1.35, "along_x_y_and_z_at_300_k_w_per_m_k": [1.32, 1.3, 1.42], "by_temperature_w_per_m_k": {"100 K": 0.5, "150 K": 0.799, "200 K": 1.04, "250 K": 1.21, "300 K": 1.35, "400 K": 1.52, "500 K": 1.61, "600 K": 1.67}}, "dielectric_response": {"method": "Perturbation theory in r²SCAN+rVV10 by our DFT code, on a shifted 2×2×2 mesh, with the ions' part from the harmonic modes at Γ. One soft mode can dominate that part in a cell.", "known_error": "These weren't themselves checked against measurements. In 356 oxide cells both constants were a median 2% above those of a method in VASP, whose static constant erred by about 25% against measured oxides. That one was 1.6 to 1.8 times too high for five of nine films with much La or Zr, and only 0.4 to 0.6 of the four highest measured constants, those of Nb₂O₅, SrTa₂O₆, LaLuO₃ and a bismuth borate.", "electronic_dielectric_constant": 3.49, "static_dielectric_constant": 14.7, "mean_born_charges_e": {"Al": 2.94, "Hf": 4.69, "O": -2.05, "Ti": 4.5}}, "run_times": ["r²SCAN+rVV10 relaxation, perturbation theory with a field and Allen–Feldman sums in our DFT code (102 atoms): 378 s on 16 vCPUs (AMD EPYC)."]}